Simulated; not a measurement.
{"formula": "Mg4Pd3Au2", "space_group": "C2/m", "property": "orbital make-up of the electronic states", "method": {"name": "r²SCAN, with Löwdin's projections of the states", "program": "our DFT code", "known_error": "In our tests on 61 crystals, our DFT code and VASP agreed within 0.05 eV on a centre and 1 point on a share nine times in ten, but another choice of orbitals often changes a share by 10 to 60% of itself, and typically moves a centre by 0.1 eV, or by 0.3 for an early metal's d and 0.7 for a metal's p."}, "notes": ["Our DFT code projects the states on free atoms' orbitals, made orthogonal by Löwdin's method, and our own script averages over energy, so counts and shares are approximate.", "A shell's centre is the mean energy of the middle 80% of its filled states, over all its element's atoms, and its marks are the means around their 10% and 90% points. Its count includes its share of the bonds, so a formally empty shell has one too.", "Energies are from the Fermi level, and states are counted down to −12 eV. A shell may have gaps between its marks, so its centre is a mean and needn't be a level. Weight in a distant band can pull a mark far out, and the centre too.", "Densities of states are of both spins, and are converged to about 5%, except beside narrow peaks and in dips. Those at the Fermi level are averaged over about 0.1 eV, so beside a steep edge they take in its tail.", "These states are calculated without spin–orbit coupling, which would split Au 5d."], "caution": "Some of these results are doubtful; see the notes after them.", "values": {"filled_shells": {"Pd 4d": {"electrons_per_atom": 9.6, "centre_eV": -2.78, "lower_mark_eV": -4.5, "upper_mark_eV": -1.5}, "Au 5d": {"electrons_per_atom": 9.8, "centre_eV": -5.11, "lower_mark_eV": -5.8, "upper_mark_eV": -3.3}}, "states_at_the_fermi_level_per_eV_per_atom": 0.27, "mean_states_per_eV_per_atom_in_ranges_from_the_fermi_level": {"−1.5 to 0 eV": 0.42, "−0.3 to 0 eV": 0.31, "0 to 0.3 eV": 0.28, "0 to 1.5 eV": 0.28}, "shares_at_the_fermi_level_percent": {"Pd 4d": 20, "Au 5d": 4, "the rest": 76}, "states_at_the_fermi_level_per_eV_per_atom_of_its_element": {"Pd 4d": 0.17, "Au 5d": 0.047}}, "structure": {"cell": {"a": 8.43, "b": 4.199, "c": 8.442, "beta": 100.41}, "sites": [["Mg", "4i", 0.0171, 0, 0.3377], ["Mg", "4i", 0.34, 0, 0.111], ["Pd", "2a", 0, 0, 0], ["Pd", "4i", 0.3368, 0, 0.4348], ["Au", "4i", 0.3235, 0, 0.7796]], "relaxed_in": "r²SCAN", "starting_structure": "a calculated one from the Alexandria database"}, "ground_state": {"method": "r²SCAN", "program": "our DFT code", "energy_above_hull_meV_per_atom": 51, "magnetic_order": "none"}, "notes_on_the_results": {"notes": ["Within 1.5 eV of the Fermi level the density of states, per eV and atom and averaged over about 0.1 eV, is highest (0.94) at the lower end of that range. Within 1.5 eV of the Fermi level it is lowest (0.26) at +1.15 eV.", "The rest of the states lies in shells that aren't named, such as most elements' outer s, or in no orbital, as between the atoms. At the Fermi level it is so large that the named shells are a poor description. Most metals' empty p shells aren't projected on, so their neighbours' counts and shares take in part of that weight."]}, "run_times": {"this_property": ["Our DFT code, r²SCAN single point with density of states (9 atoms, 500 k-points, 2,592-point k-mesh for the density of states): 29 s on 16 vCPUs (AMD EPYC)."]}}